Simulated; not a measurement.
{"formula": "Pm5Sm3N8", "space_group": "R-3m", "property": "effective masses", "method": {"name": "r²SCAN without spin–orbit coupling or phonons, as the bare bands' conductivity masses, averaged over each edge's carriers at 300 K", "program": "Our DFT code and BoltzTraP2 26.3.1"}, "notes": ["A carrier's mass is the harmonic mean over directions.", "The distance to the next band is the least at one k-point, among the states within 0.1 eV of the edge.", "Real 4f levels, which are left out, can lie within the gap, and then take the place of a band edge.", "The remaining notes are on the crystal's structure and ground state.", "Pm and Sm are calculated as trivalent, with their 4f electrons held in the core, so those moments and levels are left out. Their PAW files are pslibrary's, regenerated with an added f projector that was set by agreement with VASP.", "Sm's empty 4f level may really lie below the conduction band, and narrow the gap."], "caution": "Some of these results are doubtful; see the notes after them.", "values": {"electron_mass_mₑ": 0.13, "electron_density_of_states_mass_mₑ": 0.41, "effective_density_of_conduction_states_at_300_K_per_cm3": 6.6e+18, "conduction_bottom_at": "Γ", "distance_to_the_next_conduction_band_eV": 0.0, "hole_mass_mₑ": 0.45, "hole_masses_by_direction_mₑ": {"in the ab plane": 0.44, "along c": 0.45}, "hole_density_of_states_mass_mₑ": 1.2, "effective_density_of_valence_states_at_300_K_per_cm3": 3.3e+19, "valence_top_at": "Γ", "distance_to_the_next_valence_band_eV": 0.0}, "structure": {"cell": {"a": 7.191, "c": 17.614}, "sites": [["Pm", "3a", 0, 0, 0], ["Pm", "3b", 0, 0, 0.5], ["Pm", "9d", 0.5, 0, 0.5], ["Sm", "9e", 0.5, 0, 0], ["N", "6c", 0, 0, 0.2507], ["N", "18h", 0.1662, 0.8338, 0.5838]], "relaxed_in": "r²SCAN", "starting_structure": "a calculated one from the Alexandria database"}, "ground_state": {"method": "r²SCAN", "program": "our DFT code", "energy_above_hull_meV_per_atom": 1, "magnetic_order_without_4f_moments": "none"}, "notes_on_the_results": {"notes": ["Three bands meet at the conduction bottom, to within 5 meV.", "Three bands meet at the valence top, to within 5 meV.", "The gap of these bands, 0.16 eV, is well under HSE06's, 0.63, so a light band's mass is probably too light.", "The remaining notes are on the crystal's structure and ground state.", "In r²SCAN, a gap as narrow as this crystal's is often half the real one, or less."], "on_the_method": {"known_error": "These bands' gap is far from HSE06's, which our tests don't cover, and a light band's mass can then be off by a factor of two or more."}}, "run_times": {"this_property": ["Our DFT code, r²SCAN single point with band energies (16 atoms, 108 k-points, bands at 32 k-points): 20 s on 4 vCPUs (Intel Xeon).", "Our DFT code, r²SCAN single point with band energies, 5 runs (16 atoms, 108 k-points): from 17 s (bands at 256 k-points) to 29 s (bands at 320 k-points) on 16 vCPUs (Intel Xeon), summing to 1.8 min.", "BoltzTraP2, band interpolation and Boltzmann transport (16 atoms, 12 bands, 644 irreducible k-points): 14 s on 4 vCPUs (AMD EPYC).", "Together these used 31 vCPU-minutes."]}}